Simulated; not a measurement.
{"formula": "SrHfS3", "space_group": "Pnma", "property": "vacancy", "of": {"defect": "S vacancy", "site": ["S", "8d", 0.1981, 0.548, 0.694], "charge": 0}, "method": {"name": "r²SCAN supercell, relaxed in a fixed cell", "program": "dft", "known_error": "In 25 pure metals the vacancy's energy was 0.3 eV from the measured one on average and up to 1.1 eV off, and five vacancies other than O's in compounds with a gap were 0.2 to 1.1 eV too low; no alloy or metallic compound was checked, and of magnetic compounds only two oxides, whose O vacancies were 0.3 and 0.9 eV too high."}, "notes": ["It is in a supercell of 80 atoms that repeats every 13.5 Å.", "In the compound the chemical potential of S is at most its element's, and wherever it is lower, the vacancy costs less by as much.", "This functional tends to spread electrons that may really be localised, with a distortion and a deep level, and no starting structure was made to localise a single one.", "Only the neutral defect was calculated, though in a crystal with a gap a charged one may cost less.", "An element's sites are numbered in the order in which the structure lists them.", "The values leave out spin–orbit coupling.", "The remaining notes are on the crystal's structure and ground state.", "The gap in r²SCAN is typically 20 to 30% too narrow, by our tests.", "With spin–orbit coupling a gap in r²SCAN is usually too narrow, so it needn't be nearer the real one than the gap without."], "caution": "Some of these results are doubtful; see the notes after them.", "values": {"formation_energy_with_its_atom_put_in_its_element_eV": 4.1, "the_same_with_no_atom_moved_eV": 4.86, "element_as": "orthorhombic S₈ (space group Fddd)", "change_of_net_moment_muB": 0.0}, "structure": {"cell": {"a": 7.088, "b": 9.746, "c": 6.741}, "sites": [["Sr", "4c", 0.0768, 0.25, 0.4768], ["Hf", "4a", 0, 0, 0], ["S", "4c", 0.4823, 0.25, 0.5941], ["S", "8d", 0.1981, 0.548, 0.694]], "relaxed_in": "r²SCAN", "starting_structure": "a calculated one from the Materials Project"}, "ground_state": {"method": "r²SCAN", "program": "dft", "energy_above_hull_meV_per_atom": 7, "magnetic_order": "none"}, "notes_on_the_results": {"notes": ["Of the sites that DFT relaxed, the cheapest is S2. The energy with no atom moved is rough, since it adds the gain by relaxing as found on the relaxation's coarser k-points.", "Relaxing moves the nearest atoms: 2 Hf by 0.34 Å outwards; 1 Sr by 0.14 Å outwards.", "The crystal's gap in r²SCAN is 1.82 eV, and the vacancy leaves 2.0 electrons in the conduction band or near it. Electrons or holes crowd the band of so small a cell, and an estimate of that, 0.03 eV, has been taken off the energy. Even so, the vacancy's energy can lie 0.5 eV from a lone one's.", "The final run's finer k-points raised the vacancy's energy by 0.13 eV, which is included. A learned potential (PET-OMat) gave DFT its first guesses, and found no other low minimum by pushing the atoms around this vacancy. From the undistorted crystal, DFT reached the same energy. Also relaxed: S1, 0.03 eV higher (its largest move is Hf's 0.34 Å and its highest filled level lies about 1.8 eV above the valence band).", "The remaining notes are on the crystal's structure and ground state.", "The crystal lies 7 meV per atom above another structure of this formula, one from OQMD in space group Pnma too but with its atoms arranged differently."]}, "run_times": {"this_property": ["The learned potential PET-OMat, relaxations of a supercell with a vacancy (79 atoms, 2 defect positions): 42 s on 16 vCPUs (AMD EPYC).", "r²SCAN relaxation in a fixed cell, 6 runs (4 k-points): from 37 s (79 atoms, 6 steps) to 74 s (79 atoms, 8 steps) on 16 vCPUs (AMD EPYC), summing to 5.2 min.", "r²SCAN single point, 12 runs (79 atoms): from 23 s (4 k-points) to 60 s (4 k-points, spin-polarised) on 16 vCPUs (AMD EPYC), summing to 9.3 min.", "r²SCAN single point, 2 runs (20 atoms): 10 s (16 k-points) and 16 s (32 k-points) on 4 vCPUs (AMD EPYC).", "Together these used 4.1 vCPU-hours.", "Its runs, timed or not, include those on the perfect crystal, but not any shared ones behind its element's energy."]}}